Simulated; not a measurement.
{"formula": "BaSr4Ir", "space_group": "C2/m", "property": "magnetic ground state among collinear orders", "method": {"name": "r²SCAN", "program": "dft", "known_error": "On metals with no moment on V to Ni or in an f shell in our tests, it told rightly whether a magnet has a net moment or is an antiferromagnet in 4 of 7, gave moments to 7 of 18 that have no magnetic order, and made weak magnets' moments several times too large. Its competing phases and elements may have used any of our builds. Put on one zero, their energies agreed within 0.13 meV per atom in nine of ten, but about one magnetic run in fifty ended in another state."}, "notes": ["The moments are spins alone, and a site's is that within a sphere whose radius is about 0.4 of its atom's shortest bond.", "A label such as Sr2 counts that element's sites, in the structure's order.", "The values with spin–orbit coupling rest on a further run, with no atom moved and the spins started along c. All the others leave it out.", "r²SCAN can give a metal moments that are too large, or that the real one lacks, and can choose the wrong order."], "caution": "Some of these results are doubtful; see the notes after them.", "structure": {"cell": {"a": 19.897, "b": 8.416, "c": 7.136, "beta": 104.86}, "sites": [["Ba", "4i", 0.1985, 0, 0.1744], ["Sr", "4g", 0, 0.2741, 0], ["Sr", "4i", 0.3263, 0, 0.7716], ["Sr", "8j", 0.1027, 0.2576, 0.6112], ["Ir", "4i", 0.4737, 0, 0.6472]], "relaxed_in": "r²SCAN", "starting_structure": "a calculated one from the Alexandria database"}, "values": {"magnetic_order": "ferromagnetic", "kind_of_order_is_decided_in_this_method": false, "net_moment_μB_per_formula_unit": 0.67, "magnetisation_T": 0.027, "site_moments_μB": {"Ba": 0.11, "Sr2": 0.03, "Ir": 0.12}, "spin_polarisation_at_fermi_level_percent": -4, "with_spin_orbit": {"net_spin_moment_μB_per_formula_unit": 0.62}, "without_it_on_the_same_k_points": {"net_spin_moment_μB_per_formula_unit": 0.64}, "list_of_orders": [{"order": "parallel spins", "energy_meV_per_magnetic_atom": 0}, {"order": "no moments", "energy_meV_per_magnetic_atom": 48}]}, "ground_state": {"method": "r²SCAN", "program": "dft", "energy_above_hull_meV_per_atom": 82}, "notes_on_the_results": {"notes": ["A rougher run with slight opposed spins ended close enough in energy to parallel spins that those may not be the lowest, so the kind of order isn't decided.", "By their coarse meshes of k-points, the list's energies can be several meV off.", "The polarisation is averaged over about 0.1 eV, and is negative since it favours the minority spin.", "This is the lowest state found from seven collinear starts. The list's distances and energies, per Ir, are from rougher runs with fewer k-points, on the structure relaxed from parallel spins. With the two compared states relaxed and with the full k-points, the best other state lies 51 meV per Ir higher. Most of the moment lies outside the spheres of the atoms that count as magnetic, so these energies aren't couplings between those atoms' spins. One rougher run, whose opposed spins are slight within the atomic spheres, ended 6.5 meV per Ir above parallel spins, and isn't counted among the other states. So parallel spins may lead by less or not at all."]}}